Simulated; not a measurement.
{"formula": "Cr3O5", "space_group": "C2/c", "property": "electric field gradients and quadrupole couplings", "method": {"name": "r²SCAN+U (U = 1 eV on Cr)", "program": "dft", "known_error": "In our tests on 74 crystals, none a known magnet or with a U, 83 quadrupole couplings lay typically 10% from the measured ones, but small ones can be far off, and in four salts with nearly degenerate d orbitals Fe's Mössbauer splittings were mostly 1.6 to 3 times too large."}, "notes": ["The gradients are for atoms at rest. Vzz is the tensor's principal value of largest size. A coupling is the size of eQVzz/h, for the isotope's tabulated quadrupole moment Q (Stone, IAEA, INDC(NDS)-0833, 2021). A site's number counts its element's sites in the structure's order.", "The gradients are those of the magnetic state, whose order, uneven filling of the orbitals or slight distortion can give a site a gradient or an asymmetry that the structure's symmetry forbids. Where it makes a site's atoms differ, the largest is given. An NQR line leaves out the hyperfine field of that order, which would split it.", "The remaining notes are on the crystal's structure and ground state.", "r²SCAN+U can choose the wrong magnetic order, or give one to a crystal that really has none."], "caution": "Some of these results are doubtful; see the notes after them.", "values": {"sites": {"Cr1": {"Vzz_1e21_V_per_m2": 5.11, "asymmetry": 0.5, "isotope": "53Cr", "quadrupole_coupling_size_MHz": 18.5, "highest_NQR_line_MHz": 9.64}, "Cr2": {"Vzz_1e21_V_per_m2": 1.87, "asymmetry": 0.36, "isotope": "53Cr", "quadrupole_coupling_size_MHz": 6.77, "highest_NQR_line_MHz": 3.46}, "O1": {"Vzz_1e21_V_per_m2": -5.14, "asymmetry": 0.25, "Vzz_axis": "at 73° to its shortest bond (to Cr)", "isotope": "17O", "quadrupole_coupling_size_MHz": 3.18, "highest_NQR_line_MHz": 0.944}, "O2": {"Vzz_1e21_V_per_m2": -3.36, "asymmetry": 0.76, "Vzz_axis": "at 66° to its shortest bond (to Cr)", "isotope": "17O", "quadrupole_coupling_size_MHz": 2.08, "highest_NQR_line_MHz": 0.573}, "O3": {"Vzz_1e21_V_per_m2": 1.72, "asymmetry": 0.86, "Vzz_axis": "at 16° to its shortest bond (to Cr)", "isotope": "17O", "quadrupole_coupling_size_MHz": 1.06, "highest_NQR_line_MHz": 0.288}}}, "structure": {"cell": {"a": 9.708, "b": 5.009, "c": 6.999, "beta": 111.78}, "sites": [["Cr", "4a", 0, 0, 0], ["Cr", "8f", 0.1263, 0.4934, 0.2145], ["O", "4e", 0, 0.8005, 0.25], ["O", "8f", 0.0821, 0.3408, 0.4459], ["O", "8f", 0.1877, 0.1532, 0.1543]], "relaxed_in": "r²SCAN+U (U = 1 eV on Cr)", "starting_structure": "a calculated one from the Open Quantum Materials Database"}, "ground_state": {"method": "r²SCAN+U", "program": "dft", "energy_above_hull_meV_per_atom": 11, "magnetic_order": "ferromagnetic"}, "notes_on_the_results": {"notes": ["By Löwdin's projections, O1's p orbital along the axis of Vzz holds 1.75 electrons, and the two across it 1.64 each on average; O2's p orbital along the axis of Vzz holds 1.72 electrons, and the two across it 1.65 each on average; O3's p orbital along the axis of Vzz holds 1.62 electrons, and the two across it 1.65 each on average. These counts move charge from anions to cations, so they compare only between sites with like neighbours, and to about 0.03 electron. In our tests an imbalance of under 0.2 electron followed the gradient poorly.", "At Cr1 and Cr2, a coarser mesh of k-points may change the gradient by up to a quarter, or by 0.04 × 10²¹ V/m² where it is small.", "Where the asymmetry is near 1, Vzz's sign and axis say little.", "The remaining notes are on the crystal's structure and ground state.", "The electrons with a U may settle in several states, and this is the lowest that a search found in this cell.", "The crystal comes out as a metal with its U, which suits insulators: a U favours moments, and an order of charges or orbitals that would open a gap can be missed."]}, "run_times": {"this_property": ["r²SCAN+U single point with electric field gradients, 2 runs (16 atoms, spin-polarised): 47 s (540 k-points) and 80 s (1,323 k-points) on 16 vCPUs (AMD EPYC).", "r²SCAN+U single point (16 atoms, 540 k-points, spin-polarised): 59 s on 16 vCPUs (AMD EPYC).", "Together these used 50 vCPU-minutes."]}}